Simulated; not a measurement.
{"formula": "Cu3Mg(OH)6Cl2", "space_group": "P-3m1", "property": "relaxed structure and ground state", "method": {"name": "r²SCAN", "program": "dft", "in_general": "The crystal is relaxed with density functional theory in a plane-wave PAW code, using r²SCAN, a meta-GGA functional, with spin. DFT starts from a learned potential's guess (PET-MAD or PET-OMat) where that lies near the starting structure, and from the starting structure too where the guess goes far. A few collinear magnetic orders are tried wherever a moment survives, and the relaxation keeps the starting symmetry unless such an order lowers it. All this is at 0 K, for perfectly ordered crystals, without zero-point energy, spin–orbit coupling, a Hubbard U or long-range dispersion forces."}, "caution": "Some of these results are doubtful; see the notes after them.", "values": {"volume_Å3_per_atom": 10.78, "density_g_per_cm3": 3.32, "formation_energy_eV_per_atom": -1.201, "cohesive_energy_eV_per_atom": 3.81, "band_gap_eV": 1.3, "least_direct_gap_eV": 1.54, "magnetic_order": "ferromagnetic", "net_spin_moment_μB_per_formula_unit": 3.0, "largest_atomic_spin_moment_μB": 0.7}, "structure": {"cell": {"a": 6.227, "c": 5.778}, "sites": [["Cu", "3e", 0.5, 0, 0], ["Mg", "1a", 0, 0, 0], ["O", "6i", 0.1758, 0.8242, 0.1559], ["H", "6i", 0.2002, 0.7998, 0.3181], ["Cl", "2d", "1/3", "2/3", 0.6271]], "relaxed_in": "r²SCAN", "starting_structure": "a measured one from the Crystallography Open Database", "before_relaxation": {"space_group": "P-3m1", "cell": {"a": 6.273, "c": 5.747}, "sites": [["Cu", "3e", 0.5, 0, 0], ["Mg", "1a", 0, 0, 0], ["O", "6i", 0.1759, 0.8241, 0.1558], ["H", "6i", 0.203, 0.797, 0.283], ["Cl", "2d", "1/3", "2/3", 0.6364]]}}, "measured": ["Measured at 293 K: a = 6.273 Å and c = 5.747 Å (Malcherek and Schlüter, Acta Crystallographica B, 2007; COD 2102738). The relaxed volume is 0.9% smaller. In the measured cell, the relaxed fractional coordinates put every atom but H within 0.06 Å of its measured place, and every H within 0.21 Å. A measured place of H is often rough, above all where it was found with X-rays, which hardly see H and put it too near the atom that it is bonded to."], "notes_on_the_results": {"notes": ["Relaxed Cu₃Mg(OH)₆Cl₂: space group P-3m1, 18 atoms in the primitive cell, 10.78 Å³ per atom, 3.32 g/cm³", "Neighbours: Cu has 4 O at 1.97 Å and 2 Cl at 2.81 Å [CuO₄Cl₂ octahedron, uneven bonds, angles 83 to 97°]. Mg has 6 O at 2.10 Å [MgO₆ octahedron, angles 77 to 103°]. O has 1 H at 0.97 Å, 2 Cu at 1.97 Å and 1 Mg at 2.10 Å. H has 1 O at 0.97 Å, and faces 1 Cl at 2.29 Å (O–H···Cl 157°). Cl has 3 H at 2.29 Å on other atoms and 3 Cu at 2.81 Å. The shortest Cu–Cu distance is 3.11 Å and Cu–Mg 3.11 Å.", "The strongest bonds, judged by their lengths, form layers, and the shortest contact between those is H–Cl at 2.29 Å. Between atoms other than H it is O–Cl at 3.21 Å.", "DFT ends in this structure both from the starting structure and from a learned potential's guess.", "Formation energy: −1.201 eV per atom, from fcc Cu (space group Fm-3m), hcp Mg (space group P6_3/mmc), O₂ molecules, H₂ molecules and Cl₂ molecules.", "Magnetism: undecided, since the lowest states are too close to rank with confidence. One has opposed spins and no net moment, and the results here are for another, which is ferromagnetic, with a net moment of 3.00 μB per formula unit (μ₀M = 0.180 T). The moments within atomic spheres, whose radii are about 0.4 of each atom's shortest bond and so grow with it, are Cu 0.70, O 0.07 μB.", "This is the lowest state found from eight collinear starts. On the structure relaxed from parallel spins, rougher runs with fewer k-points give the states these energies in meV per Cu, by the share of Cu–Cu pairs that are opposed: parallel, 0; none at 3.11 Å, none at 5.39 Å and all at 5.78 Å, +0.1; 1/3 at 3.11 Å, 2/3 at 5.39 Å and none at 5.78 Å, +1.7; 2/3 at 3.11 Å, 1/3 at 5.39 Å and all at 5.78 Å, +4.3. With the full k-points, and relaxed only where that promised a gain, the best other state lies 0.1 meV per Cu higher. In the rougher runs, an opposed order at +1.7 meV per Cu has a gap in r²SCAN that is 0.24 eV wider than parallel spins'. The list leaves out further states, from +4.3 up.", "Band gap (r²SCAN): 1.30 eV, from the top of the valence bands at Γ in the majority spin to the bottom of the conduction bands at M in the other. The least direct gap within one spin is 1.54 eV, at M."]}, "run_times": {"this_calculation": ["r²SCAN single point, 6 runs: from 12 s (18 atoms, 48 k-points, light settings) to 32 s (36 atoms, 24 k-points, spin-polarised, light settings) on 4 vCPUs (AMD EPYC), summing to 1.9 min.", "r²SCAN single point, 4 runs (36 atoms, 24 k-points, spin-polarised, light settings): 7 to 8 s each on 16 vCPUs (AMD EPYC), summing to 29 s.", "r²SCAN relaxation, 5 runs (spin-polarised): from 7 s (18 atoms, 180 k-points, 2 steps) to 32 s (36 atoms, 144 k-points, 2 steps) on 16 vCPUs, summing to 83 s.", "r²SCAN single point with band energies, 2 runs (18 atoms, 288 k-points, spin-polarised): 6 s (bands at 9 k-points) and 9 s (bands at 58 k-points) on 16 vCPUs (AMD EPYC).", "Together these used 42 vCPU-minutes."]}}